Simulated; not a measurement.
{"formula": "Ni2NbGa", "space_group": "Fm-3m", "property": "relaxed structure and ground state", "method": {"name": "r²SCANh", "program": "dft", "in_general": "The crystal is relaxed with density functional theory in a plane-wave PAW code, using r²SCANh, a hybrid of r²SCAN with a tenth of exact exchange, with spin. DFT starts from a learned potential's guess (PET-MAD or PET-OMat) where that lies near the starting structure, and from the starting structure too where the guess goes far. A few collinear magnetic orders are tried wherever a moment survives, and the relaxation keeps the starting symmetry unless such an order lowers it. All this is at 0 K, for perfectly ordered crystals, without zero-point energy, spin–orbit coupling, a Hubbard U or long-range dispersion forces. Here r²SCAN relaxes each crystal first and searches its magnetic orders. r²SCANh then relaxes it again on a coarser k-mesh, and its energy is corrected to the usual mesh by the change that r²SCAN shows between the two. That leaves an error of about 2 meV per atom in an insulator, and up to 20 in a metal. Where both functionals give a crystal no moments and a gap of over 0.15 eV, and r²SCAN shows that the coarser mesh displaces its structure, that is corrected in the same way.", "caveats": ["Elemental Ni's magnetic order and energy are in doubt, since its d orbitals have several states. In our tests in HSE06, a ferromagnet of lower symmetry lay 0.05 eV per atom below the cubic one that was compared."]}, "notes": ["r²SCANh began from r²SCAN's result, and ran on a coarser k-mesh. Its energy is corrected to the usual mesh by the change that r²SCAN shows between the two, which in a metal leaves it uncertain by 5 to 20 meV per atom.", "Elemental Ni's magnetic order and energy are in doubt, since its d orbitals have several states. In our tests in HSE06, a ferromagnet of lower symmetry lay 0.05 eV per atom below the cubic one that was compared."], "values": {"volume_Å3_per_atom": 12.95, "density_g_per_cm3": 8.98, "formation_energy_eV_per_atom": -0.384, "band_gap_eV": 0.0, "magnetic_order": "none"}, "structure": {"cell": {"a": 5.918}, "sites": [["Ni", "8c", 0.25, 0.25, 0.25], ["Nb", "4a", 0, 0, 0], ["Ga", "4b", 0.5, 0.5, 0.5]], "relaxed_in": "r²SCANh", "starting_structure": "a calculated one from the Materials Project", "before_relaxation": {"space_group": "Fm-3m", "cell": {"a": 5.947}, "sites": [["Ni", "8c", 0.25, 0.25, 0.25], ["Nb", "4a", 0, 0, 0], ["Ga", "4b", 0.5, 0.5, 0.5]]}}, "notes_on_the_results": {"notes": ["Relaxed Ni₂NbGa: space group Fm-3m, 4 atoms in the primitive cell, 12.95 Å³ per atom, 8.98 g/cm³", "Neighbours: Ni has 4 Ga at 2.56 Å, 4 Nb at 2.56 Å and 6 Ni at 2.96 Å. Nb has 8 Ni at 2.56 Å and 6 Ga at 2.96 Å. Ga has 8 Ni at 2.56 Å and 6 Nb at 2.96 Å.", "Formation energy: −0.384 eV per atom, from ferromagnetic fcc Ni (space group Fm-3m), bcc Nb (space group Im-3m) and α-Ga (space group Cmce).", "Magnetism: no moments. No lower state with moments came from a search in r²SCAN, or from a start with high spins in r²SCANh.", "r²SCAN had relaxed the crystal to 13.06 Å³ per atom.", "Band gap (r²SCANh): none, so it is a metal."]}, "run_times": {"this_calculation": ["r²SCAN single point, 13 runs: from 2 s (4 atoms, 864 k-points, light settings) to 15 s (8 atoms, 432 k-points, spin-polarised, light settings) on 4 vCPUs, summing to 1.8 min.", "r²SCAN relaxation, 2 runs (4 atoms): 9 s (9×9×9 k-mesh, 5 steps) and 27 s (16×16×16 k-mesh, 4 steps) on 4 vCPUs.", "r²SCANh single point, 3 runs (4 atoms, 432 k-points): from 15 s to 74 s (spin-polarised) on 16 vCPUs, summing to 2.3 min.", "r²SCANh relaxation (4 atoms, 432 k-points, 4 steps): 54 s on 16 vCPUs (AMD EPYC).", "Together these used 61 vCPU-minutes."]}}